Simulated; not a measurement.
{"formula": "MgS", "space_group": "Fm-3m", "property": "point defect", "of": {"defect": "Mg vacancy"}, "method": {"name": "HSE06 supercell at one k-point, with the atoms held where r²SCAN left them after a search in PBEsol, and corrected for its size", "program": "VASP 6.6.1, with our DFT code for the band gap and the permittivities, and pydefect 0.10.1 for the correction", "known_error": "This sort of defect wasn't checked systematically, but donors' levels deeper than 0.1 eV were 0.3 eV from measured ones on average, and anion vacancies' 0.5 eV; it binds localised holes less deeply than our study in r²SCAN, by up to 2 eV in the widest gaps."}, "notes": ["At a charge of 0 or above, the vacancy's holes can bond the anions around it in many ways. So further starting structures brought those anions together, or moved one towards the empty site. The most promising new structures, if any, were also relaxed in r²SCAN, and count where it finds them clearly lower. A still lower one isn't ruled out.", "Only the nearest neighbours are listed, so longer bonds may be left out.", "The remaining notes are on the crystal's structure and ground state.", "The gap in r²SCAN is typically 20 to 30% too narrow, by our tests."], "caution": "Some of these results are doubtful; see the notes after them.", "structure": {"cell": {"a": 5.204}, "sites": [["Mg", "4a", 0, 0, 0], ["S", "4b", 0.5, 0.5, 0.5]], "relaxed_in": "r²SCAN", "starting_structure": "a measured one from the Crystallography Open Database"}, "values": {"host_band_gap_eV": 3.81, "stable_charges": null, "transition_levels": [{"charges": "+2/-2", "above_valence_band_eV": null, "below_conduction_band_eV": null}]}, "ground_state": {"method": "r²SCAN", "program": "our DFT code", "energy_above_hull_meV_per_atom": 0, "magnetic_order": "none"}, "notes_on_the_results": {"notes": ["Charges from +4 to −2 were calculated, in a supercell of 54 atoms whose images lie 11.0 Å apart. There, at one mean-value k-point, away from Γ, VASP relaxed 31 defect structures with PBEsol, and then, with r²SCAN, the best at each charge that the defect held. A relaxation stops, often at its first step in the second functional, once it is predicted to gain under 4 meV more in the first or 8 meV in the second, and that gain is counted. One that runs out of steps may have up to 50 meV left. The size correction (after Kumagai and Oba) uses a static permittivity of 14.5.", "VASP then ran HSE06 on five of the defect's structures and on the perfect cell, with the atoms held. Those are the states that were stable in r²SCAN or might become so, and the hybrid hasn't tested any other charge. The valence-band top is the perfect cell's highest level, moved by r²SCAN's step from its k-point to the true top, and the gap of 3.8 eV is HSE06's by our DFT code.", "As the Fermi level rises through the gap, the defect's charge seems to go from +2 to −2. (+2/−2) isn't settled: at a charge of −1, the study in r²SCAN, with self-interaction taken out, traps its hole, and the hybrid binds it less than that study does, and by under 0.6 eV if at all, on a structure from that study. Whatever that state's energy, the charges 0 and −2 cross 0.75 eV above the valence-band top and 3.06 eV below the conduction-band bottom. The charge of +2 may not be stable at all, since the state at a charge of −1 may lie lower.", "Counting from the valence-band top, the study from r²SCAN's energies, in the same gap, has (+3/+2) at 0.02 eV; (+2/−1) at 0.68 eV; (−1/−2) at 1.02 eV. That study's energy at a charge of −1 isn't plain r²SCAN's, whose self-interaction tends to spread a carrier. The trapped hole's energy is taken from its orbital, as calculated in the same structure without that carrier.", "At a charge of −2, its 6 nearest S (at first 2.60 Å away) move about 0.1 Å outwards. At a charge of +2, one S atom nearby moves 2.2 Å, into the empty site, and then has 2 S at 2.14 Å.", "With self-interaction taken out, the study in r²SCAN traps a hole 1.02 eV from the valence-band top, at a charge of −1. Methods can differ by half an eV or more on such a carrier, even on one structure.", "These further numbers aren't settled. A state at a charge of −1 isn't counted, since a carrier is bound less than in r²SCAN with its self-interaction taken out. If it is counted, then by HSE06's own states, at +3, +2, 0, −1 and −2, the metastable (−1/−2) lies 0.58 eV above the valence-band top, and (+2/−2) lies 0.78 eV above the valence-band top. The energy of so spread a hole depends on the cell. At its one k-point, the perfect crystal's highest filled level lies 0.04 eV below the valence-band top, and the hole gains up to 0.14 eV by exchange with itself.", "HSE06 often makes so wide a gap too narrow, by a few tenths of an eV or, in the widest, by over 2 eV, so levels may lie further from one edge or both than is given, and one just inside the true gap may be missed.", "The remaining notes are on the crystal's structure and ground state.", "Learned potentials relaxed some other structures of this formula and put them higher, and DFT didn't calculate them, so one may still be lower."]}, "run_times": {"this_property": ["Our DFT code, r²SCAN single point (2 atoms, 6×6×6 k-mesh): 3 s on 4 vCPUs (Intel Xeon).", "Our DFT code, HSE06 single point with band energies (2 atoms, 5×5×5 k-mesh, bands at 3 k-points): 2 s on 16 vCPUs (AMD EPYC 9R45).", "Our DFT code, r²SCAN single point with band energies (2 atoms, 8×8×8 k-mesh, bands at 4 k-points): 6 s on 4 vCPUs (Intel Xeon).", "Our DFT code, r²SCAN DFPT Γ-point phonons, permittivity and Born charges with their ground state (2 atoms, 6×6×6 k-mesh, further k-points of its own for the field's response): 13 s on 4 vCPUs (Intel Xeon).", "pydefect, finite-size charge corrections, 44 runs: 1 to 3 s each on 4 vCPUs, summing to 1.7 min.", "Its runs, timed or not, include those on the perfect crystal, and the semilocal search for the defect's structures."]}}